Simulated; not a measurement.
{"formula": "Sc6Ni5Ge", "space_group": "Immm", "property": "Bader charges", "method": {"name": "r²SCAN, with Bader's analysis of the density", "program": "our DFT code", "known_error": "In our tests on over 100 crystals, our DFT code's and VASP's mean charges of an element differed by 0.01 e in the median, and by about 0.3 e at most, in perchlorates, where our DFT code's match a calculation with all the electrons."}, "notes": ["Sites are numbered by element in the order of the structure's list, and are given only where an element's atoms differ by 0.05 e or more.", "A Bader charge is not an oxidation state: in a salt it's usually smaller, and in an alloy it also counts how the atoms share the space.", "Our own script averages the atoms' charges, and gives any maximum of the density on a bond between two like atoms of a non-metal or metalloid to those atoms.", "Electrons between the atoms, as in an electride, count as an atom's unless the density has a maximum there."], "structure": {"cell": {"a": 4.475, "b": 6.415, "c": 13.457}, "sites": [["Sc", "4g", 0, 0.2393, 0], ["Sc", "8l", 0, 0.2547, 0.3296], ["Ni", "2b", 0, 0.5, 0.5], ["Ni", "4i", 0, 0, 0.1665], ["Ni", "4j", 0.5, 0, 0.3352], ["Ge", "2c", 0.5, 0.5, 0]], "relaxed_in": "r²SCAN", "starting_structure": "a calculated one from the Alexandria database"}, "values": {"mean_charges_e": {"Sc": 1.49, "Ni": -1.47, "Ge": -1.6}, "charges_of_unlike_sites_e": {"Ni1": -1.42, "Ni2": -1.54, "Ni3": -1.41}, "mean_basin_volumes_Å3": {"Sc": 10.9, "Ni": 20.6, "Ge": 24.4}}, "ground_state": {"method": "r²SCAN", "program": "our DFT code", "energy_above_hull_meV_per_atom": 57, "magnetic_order": "none"}, "run_times": {"this_property": ["Our DFT code, r²SCAN single point with Bader charges (12 atoms, 480 k-points): 24 s on 16 vCPUs (Intel Xeon)."]}}